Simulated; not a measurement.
{"formula": "TiCrGe", "space_group": "I4/mmm", "property": "relaxed structure and formation energy", "method": {"name": "r²SCAN", "program": "our DFT code", "known_error": "On magnetic metals in our tests, it missed measured formation enthalpies by 0.08 eV per atom and volumes by 2% on average. Its competing phases and elements may have used any of our builds. Put on one zero, their energies agreed within 0.13 meV per atom in nine of ten, but about one magnetic run in fifty ended in another state."}, "notes": ["A learned potential took the relaxation's first steps, and DFT finished it. No distortion of lower symmetry was looked for, except any that an order of spins or orbitals brings, so the crystal may be unstable against one.", "The hull is built from a list of measured and predicted phases of these elements, in the same method. Most of those were relaxed by a learned potential and then loosely by DFT, which in a few left the potential's cell as it was.", "In our tests the cohesive energies of 22 transition metals missed by 0.4 eV per atom on average, and a compound carries its elements' errors in proportion.", "The states at the Fermi level are averaged over about 0.1 eV.", "The formation energy is relative to ω-Ti (lower in r²SCAN than its usual form), antiferromagnetic bcc Cr and diamond Ge.", "r²SCAN puts the magnetic metals Cr, Fe and Co too low in energy beside many of their compounds, so one that has been made can seem unstable, most of all where that element is among its competing phases. In our tests, the formation energies of CoSb, Co₂P, Zr₂Co, HfCo₂, FeGe, FeSi and Cr₃Si lay about 0.1 to 0.2 eV per atom above measured ones, but those of Pt's alloys with Cr or Fe (CrPt₃, FePt, FePt₃ and Fe₃Pt) lay about as far below.", "r²SCAN can give a metal moments that are too large, or that the real one lacks, and can choose the wrong order.", "r²SCAN's large moments on Cr made several metals' volumes over 5% too large in our tests."], "values": {"formation_energy_eV_per_atom": -0.444, "energy_above_hull_meV_per_atom": 2, "cohesive_energy_eV_per_atom": 4.46, "band_gap_eV": 0.0, "states_at_fermi_level_per_eV_per_atom": 0.51, "unenhanced_sommerfeld_coefficient_mJ_per_K2_per_mol_of_atoms": 1.21, "density_g_per_cm3": 6.27, "volume_Å3_per_atom": 15.23, "magnetic_order": "antiferromagnetic", "kind_of_order_is_decided_in_this_method": true, "net_moment_μB_per_formula_unit": 0.0, "dimensions_of_bonding": 3, "is_polar": false, "nearest_neighbours_Å": {"Cr–Cr": 2.57, "Ti–Ge": 2.6}, "neighbours": {"Ti": "5 Ge (1 at 2.60 and 4 at 2.64 Å), 4 Cr at 3.06 Å and 4 Ti at 3.26 Å", "Cr": "4 Cr at 2.57 Å, 4 Ge at 2.60 Å and 4 Ti at 3.06 Å [cuboctahedron]", "Ge": "5 Ti (1 at 2.60 and 4 at 2.64 Å) and 4 Cr at 2.60 Å"}, "shortest_distances_of_other_pairs_Å": {"Ge–Ge": 3.63}, "lowest_mixture_of_other_formulas": [{"formula": "Ti4Cr2Ge5", "space_group": "Ibam", "share_of_atoms": 0.407, "formation_energy_eV_per_atom": -0.494, "structure_is_from": "the Materials Project"}, {"formula": "Ti5Ge4", "space_group": "Pnma", "share_of_atoms": 0.333, "formation_energy_eV_per_atom": -0.737, "structure_is_from": "the Materials Project"}, {"formula": "Cr", "share_of_atoms": 0.259}], "energy_above_that_mixture_meV_per_atom": 2}, "structure": {"cell": {"a": 3.632, "c": 13.859}, "sites": [["Ti", "4e", 0, 0, 0.1776], ["Cr", "4c", 0, 0.5, 0], ["Ge", "4e", 0, 0, 0.3653]], "relaxed_in": "r²SCAN", "before_relaxation": {"source": "a calculated one from the Alexandria database", "space_group": "I4/mmm", "cell": {"a": 3.612, "c": 13.558}, "sites": [["Ti", "4e", 0, 0, 0.1716], ["Cr", "4c", 0, 0.5, 0], ["Ge", "4e", 0, 0, 0.3663]]}}, "repeats": [{"of": "relaxation and ground state", "report": ["VASP relaxed TiCrGe again in r²SCAN, from our DFT code's structure but with its own starting spins, with VASP's own PAW files and energies of the elements. Our DFT code's values are in brackets.", "It has space group I4/mmm, with a = 3.633 Å (3.632 Å), c = 13.873 Å (13.859 Å), and no atom shifted by more than 0.004 Å within the cell.", "Formation energy: −0.447 eV per atom (−0.444).", "Volume: 15.26 Å³ per atom (15.23).", "Gap: 0.00 eV (0.00).", "Net moment: 0.00 μB per formula unit (0.00).", "Largest site moment: 2.82 μB (2.81).", "Magnetism: antiferromagnetic, with no net moment. Spins are opposed in all of the Cr–Cr pairs at 2.57 Å and in none at 3.63 Å. The spins form alternating (101) layers, 1.8 Å apart. The moments within atomic spheres, whose radii are about 0.4 of each atom's shortest bond and so grow with it, are Cr ±2.82 μB.", "This is the lowest state found from 22 collinear starts. On one structure close to the final one, rougher runs with fewer k-points give the states these energies in meV per Cr, by the share of Cr–Cr pairs that are opposed: this order (all at 2.57 Å and all at 6.94 Å), −623; all at 2.57 Å and none at 6.94 Å, −583; half at 2.57 Å and none at 6.94 Å, −258; half at 2.57 Å and half at 6.94 Å, −252; parallel, 0. With each relaxed and with the full k-points, this state lies 276 meV per Cr below parallel spins. The list leaves out further states, from −66 up."], "run_times": {"this_calculation": ["The learned potential PET-OMat, finite-difference Hessian to precondition DFT's relaxation, 9 runs: from 5 s to 13 s (both of those: 6 atoms) on 4 vCPUs, summing to 84 s."]}}], "notes_on_the_results": {"notes": ["Another structure of this formula, one from OQMD in space group Pnma, lies 3 meV per atom above the crystal, which counts as a tie, and has nearly the same volume."]}, "run_times": {"relaxation_and_ground_state": ["The learned potential PET-OMat, first guess at the structure, which DFT may not use (6 atoms): 5 s on 4 vCPUs (Intel Xeon).", "Our DFT code, r²SCAN single point, 17 runs: from 6 s (6 atoms, 512 k-points, light settings) to 35 s (12 atoms, 256 k-points, spin-polarised, light settings) on 4 vCPUs (Intel Xeon), summing to 5.8 min.", "Our DFT code, r²SCAN single point, 10 runs (spin-polarised): from 5 s (6 atoms, 1,125 k-points) to 52 s (24 atoms, 128 k-points, light settings) on 16 vCPUs, summing to 4.1 min.", "Our DFT code, r²SCAN relaxation, 7 runs (spin-polarised): from 8 s (6 atoms, 400 k-points, 7 steps) to 28 s (24 atoms, 100 k-points, 6 steps) on 16 vCPUs (Intel Xeon), summing to 2.1 min.", "Our DFT code, r²SCAN single point (6 atoms, 512 k-points, spin-polarised, light settings): 44 s on 4 vCPUs (Intel Xeon).", "Our DFT code, r²SCAN single point with band energies (6 atoms, 1,125 k-points, bands at 391 k-points, spin-polarised): 23 s on 16 vCPUs (Intel Xeon).", "Together these used 2.2 vCPU-hours."]}}